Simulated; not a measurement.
{"fragment": "Pt(CH3)3Cp", "formula": "PtC8H14", "abbreviations": {"Cp": "cyclopentadienyl, C5H5"}, "face": "PtSi(011)", "about": "Part of a network of reactions for the thermal atomic layer deposition of PtSi on itself. The slab was cut from the crystal at rev-vdW-DF2's lattice (a = 5.657, b = 3.626, c = 5.967 Å), and is 8.2 Å thick, with its lowest 50% of atoms held and Si outermost. In rev-vdW-DF2 it had the lowest surface energy of 37 endings of 9 low-index faces that aren't polar, each in its smallest cell, at chemical potentials midway between those of the film's equilibria with its two neighbouring solids. In rev-vdW-DF2's tests of this slab with Cl, CO and an adatom, a finer k-mesh than the energies' moved an energy of adsorption by up to 0.02 eV (1.4%), and more held layers by 0.11 eV (9.7%), where the percentages are of those energies' mean size.", "method": "Plane-wave PAW DFT. rev-vdW-DF2 made the structures and vibrations, from starts that learned potentials proposed, and r²SCAN+rVV10, optB88-vdW and RPBE are single points on those structures. optB88-vdW is close kin to rev-vdW-DF2, so their agreement shows little, and RPBE has no dispersion, so it binds large fragments too weakly. A star marks what is adsorbed. Each fragment is alone in its cell on a clean face, where a film that grows is crowded and rough. Energies are electronic, with no zero-point energy unless they say so. The slab is Pt48Si48, with its lowest 48 atoms held, in a cell of 1.58 nm² by 27.5 Å, with a dipole correction. Its k-mesh is 2×2 shifted for structures and 2×2 shifted for energies, which are extrapolated from a Gaussian smearing of 0.2 eV. Each energy had a search for lower electronic states. rev-vdW-DF2's also tested for a magnet, and the other methods have spin only where it found one. Free molecules and solids were relaxed in rev-vdW-DF2 too, in cells and meshes of their own, and each method has one cutoff for them and the slab. Atoms count as bonded within 1.22 times the sum of their covalent radii plus 0.1 Å, and hollows of different stacking aren't told apart. Wavenumbers are with the slab held still, so by the reduced mass the stretch of a bond to one of its atoms is too low, by up to about half where that atom is much the lighter.", "search": "The learned potential PET-MAD relaxed 112 starts, which were made by bringing the free molecule down onto the face, so a form that lies behind a barrier isn't among them. It then tried 96 changes to the lowest. Another learned potential relaxed 144 more starts. DFT relaxed 5 of the proposed structures. Its metal stayed off the slab. ", "known_errors": ["Against 9 binding energies of H, O and small molecules on Ru, Rh and Ir, derived from measurements, the mean absolute error was 0.33 eV (29% of the mean size) in rev-vdW-DF2, 0.49 (43%) in r²SCAN+rVV10, 0.33 (29%) in optB88-vdW and 0.29 (25%) in RPBE. In rev-vdW-DF2, all of them were too strong. RPBE's error is mostly that of NH₃ and two alkanes, which it binds too weakly or not at all. In rev-vdW-DF2, 7 differences between them of over 0.2 eV (0.61 on average) were 25% off, and 100% had the right sign. So rev-vdW-DF2 missed our pass mark (0.2 eV and 25%, with differences under 50% off and 85% right in sign). Trends between faces are barely tested. No measured case had a halogen, a precursor or a large ligand, or was on Mo or a compound.", "In all 26 whole reactions that were checked against tabulated enthalpies (of metal halides, carbonyls and RuO₄), all four methods put the way from the gaseous precursor to the film too far uphill, by a mean 1.6 to 1.9 eV a molecule (47% to 57% of the mean size). Their spread doesn't show this error, and how it's shared among the steps is unknown.", "A random 75 early fragments were searched again, about three times as hard and from another seed. In rev-vdW-DF2 that found a state over 0.1 eV lower (3% of a mean formation energy) in 6 of them, by at most 0.8 eV. The larger ones among them had had about 50 to 65 starts on PET-MAD, where later ones have 112."], "first_starts_that_became_something_else_on_PET-MAD": {"Pt(CH3)2(Cp)* + CH3*": 2}, "adsorption_energy_eV": {"reaction": "Pt(CH3)3Cp(g) → Pt(CH3)3(Cp)*", "rev-vdW-DF2": -0.83, "r²SCAN+rVV10": -1.06, "optB88-vdW": -0.91, "RPBE": 0.12, "range": "1.18 eV, 162% of their mean size (0.23 eV without RPBE)", "signs": "differ, but only by RPBE's"}, "formation_energy_eV": {"reaction": "Pt(solid) + 8 CH4(g) → Pt(CH3)3(Cp)* + 9 H2(g)", "rev-vdW-DF2": 8.51, "r²SCAN+rVV10": 9.21, "optB88-vdW": 8.39, "RPBE": 10.2, "range": "1.81 eV, 20% of their mean size (0.82 eV without RPBE)", "signs": "agree"}, "desorption": {"about": "Whole, by detailed balance with an ideal gas, assuming that every collision sticks with no barrier, on 15 sites a nm². It may react sooner. The adsorbate's atoms vibrate harmonically on a rigid slab, with imaginary modes and those under 50 cm⁻¹ raised to that, which understates the entropy of what is loosely bound.", "°C": [200, 300, 400], "rev-vdW-DF2_zero_point_change_on_adsorbing_eV": 0.02, "free_energy_of_adsorption_at_10_Pa_eV": {"rev-vdW-DF2": [0.56, 0.84, 1.12], "r²SCAN+rVV10": [0.33, 0.61, 0.89], "optB88-vdW": [0.48, 0.76, 1.04]}, "log10_rate_constant_per_s": {"rev-vdW-DF2": [9.7, 11.0, 11.9], "r²SCAN+rVV10": [7.2, 9.0, 10.2], "optB88-vdW": [8.8, 10.3, 11.3], "range": [2.5, 2.0, 1.7]}, "unbound_at_this_structure_or_too_weakly_bound_for_a_rate_in": ["RPBE"]}, "in_rev-vdW-DF2": {"bonded": "C to 1 Si", "bonds_to_the_slab_Å": {"C14–Si(s)": [2.12]}, "own_bonds_Å": {"Pt1–C2": 2.06, "Pt1–C6": 2.06, "Pt1–C10": 2.07, "Pt1–C16": 2.33, "C14–C16": 1.48, "Pt1–C18": 2.35, "C16–C18": 1.4, "Pt1–C20": 2.36, "C18–C20": 1.45, "Pt1–C22": 2.36, "C14–C22": 1.48, "C20–C22": 1.4}, "bader_charge_e": 0.04, "bader_charges_e": {"Pt1": 0.48, "C2": -0.09, "C6": -0.09, "C10": -0.04, "C14": -0.41, "C16": -0.09, "C18": -0.07, "C20": -0.07, "C22": -0.09}, "work_function_eV": {"clean": 5.07, "with_it": 4.01}, "largest_move_of_a_slab_atom_Å": 0.11, "wavenumbers_cm-1": "19 22 36 47 54 66 79 100 120 122 152 166 209 219 248 254 264 303 514 536 540 550 551 783 790 800 802 811 820 830 855 857 859 884 896 899 967 969 1025 1052 1080 1208 1213 1227 1252 1262 1349 1373 1401 1403 1409 1416 1425 1428 1437 2935 2936 2958 3000 3019 3022 3037 3043 3056 3066 3120 3131 3139 3149", "poses_and_their_eV_above_it_on_the_structures_mesh": [["C to 1 Si", 0.0], ["C to 1 Si", 0.02], ["C to 1 Si (×2)", 0.11]], "structure_Å": "Pt1 0.00 0.00 4.31; C2 -1.18 0.88 5.75; H3 -1.52 1.84 5.35; H4 -0.63 1.05 6.69; H5 -2.05 0.24 5.95; C6 1.60 1.04 5.09; H7 1.61 2.02 4.59; H8 1.52 1.18 6.17; H9 2.53 0.50 4.86; C10 0.43 -1.40 5.76; H11 0.63 -0.92 6.73; H12 -0.44 -2.07 5.84; H13 1.32 -1.96 5.42; C14 -0.57 0.74 1.96; H15 -0.59 1.82 2.13; C16 0.69 -0.02 2.08; H17 1.67 0.35 1.77; C18 0.39 -1.35 2.42; H19 1.09 -2.18 2.44; C20 -1.02 -1.43 2.73; H21 -1.56 -2.33 3.01; C22 -1.58 -0.15 2.57; H23 -2.63 0.11 2.69; Si(s) -0.97 0.81 -0.12"}, "run_times": ["a search for a fragment's poses with the learned potential PET-MAD (119 atoms): 1,479 s on 16 vCPUs (Intel Xeon).", "relaxations with a learned potential, and not DFT (119 atoms): 27 s on one shared H100.", "rev-vdW-DF2 relaxation of a slab, 6 runs (96 to 119 atoms): 43 to 842 s each on 16 vCPUs (AMD EPYC, Intel Xeon).", "rev-vdW-DF2 single point on a slab, with a search for lower electronic states, 3 runs (96 to 119 atoms): 36 to 754 s each on 16 vCPUs (AMD EPYC, Intel Xeon).", "r²SCAN+rVV10 single point on a slab, with a search for lower electronic states, 2 runs (96 to 119 atoms): 139 to 181 s each on 16 vCPUs (AMD EPYC).", "optB88-vdW single point on a slab, with a search for lower electronic states, 2 runs (96 to 119 atoms): 39 to 63 s each on 16 vCPUs (AMD EPYC).", "RPBE single point on a slab, with a search for lower electronic states, 2 runs (96 to 119 atoms): 25 to 84 s each on 16 vCPUs (AMD EPYC, Intel Xeon).", "rev-vdW-DF2 force constants of an adsorbate by finite differences in the DFT code, 4 runs (119 atoms): 760 to 3,018 s each on 16 vCPUs (AMD EPYC, Intel Xeon)."]}